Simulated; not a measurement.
{"formula": "Au3Ga2", "space_group": "Pnma", "property": "plasma frequency and Fermi velocity", "method": {"name": "r²SCAN", "program": "The DFT code and BoltzTraP2 26.3.1", "known_error": "In our tests on 28 metals, its plasma frequencies missed the measured ones by 13% in the median and were mostly too high, most of all in the magnets Fe and FeSn, at 1.7 and 2.6 times the measured."}, "notes": ["BoltzTraP2 interpolated the bands from 1824 irreducible k-points. The sums over the Fermi surface are at 300 K, without spin–orbit coupling. The plasma frequency is Drude's, unscreened. All electrons are taken to have one mean free path λ, which isn't calculated. Correlations that make electrons heavier are left out."], "structure": {"cell": {"a": 12.16, "b": 3.686, "c": 8.049}, "sites": [["Au", "4c", 0.0194, 0.25, 0.1246], ["Au", "4c", 0.1571, 0.25, 0.4413], ["Au", "4c", 0.1697, 0.25, 0.8194], ["Ga", "4c", 0.236, 0.25, 0.129], ["Ga", "4c", 0.4875, 0.25, 0.8536]], "relaxed_in": "r²SCAN", "starting_structure": "a calculated one from the Alexandria database"}, "values": {"plasma_frequency_eV": 4.81, "rms_fermi_velocity_1e5_m_per_s": 8.07, "resistivity_times_mean_free_path_1e-16_ohm_m2": 18.2, "lowest_plasma_frequency_eV": 4.57, "highest_plasma_frequency_eV": 4.94, "resistivity_times_mean_free_path_along_best_axis_1e-16_ohm_m2": 17.3, "resistivity_times_mean_free_path_along_worst_axis_1e-16_ohm_m2": 19.7}, "ground_state": {"method": "r²SCAN", "program": "dft", "energy_above_hull_meV_per_atom": 0, "magnetic_order": "none"}, "notes_on_the_results": {"notes": ["The plasma frequency is 4.94 eV along b, 4.92 along c and 4.57 along a, with a root mean square of 4.81. On their own k-mesh, these sums have 0.25 states per eV and atom at the Fermi level.", "The resistivity times λ is 17.3 × 10⁻¹⁶ Ω m² along b, 17.7 along c and 19.7 along a, with a harmonic mean of 18.2."]}, "run_times": {"this_property": ["r²SCAN single point with band energies, 11 runs (20 atoms, 144 k-points): from 21 s (bands at 50 k-points) to 70 s (bands at 608 k-points) on 16 vCPUs (AMD EPYC), summing to 10 min.", "BoltzTraP2, band interpolation and Boltzmann transport, 5 runs (20 atoms, 8 bands): from 6 s (50 irreducible k-points) to 27 s (1,824 irreducible k-points) on 4 vCPUs (AMD EPYC), summing to 63 s.", "Together these used 2.8 vCPU-hours."]}}